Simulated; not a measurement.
{"property": "capture of carriers at a defect's level", "host": "β-Ga₂O₃", "formula": "Ga2O3", "space_group": "C2/m", "defect": "Mg on a site of Ga next to Mg on a site of Ga", "symbol": "Mg_Ga–Mg_Ga", "level": "(0/-1)", "lies_on": "site 1 of Ga's 2 kinds (4 O at a mean 1.84 Å in the crystal) and site 2 of Ga's 2 kinds (6 O at a mean 2.00 Å in the crystal)", "method": "Every value is calculated by DFT, and not measured, in our plane-wave PAW DFT code. Each is under its method's name: the screened hybrid HSE06; DD-r²SCAN, which is r²SCAN with a share of 1/ε∞ = 0.265 of unscreened exact exchange; the middle-range hybrid HISS; or plain r²SCAN, whose gap is too narrow. The cell has 170 sites, on r²SCAN's lattice, with one mean-value k-point and smooth cutoffs centred on 510 eV (HSE06 and HISS) and 540 eV (DD-r²SCAN and r²SCAN). Each charge's start came from a search of many sites, shapes and spins in r²SCAN and HSE06, on an earlier build. HSE06 relaxed those starts. To find two states that a downhill path joins, one charge's structure is then given the other charge and relaxed. Each method relaxed both states at those spins, and followed each along the line through the minima, with closed shells kept unpolarised. Lower electronic states were searched for at both minima's structures, and not at the other points. The points take a looser SCF tolerance than the default, which moved a test's energy by under 0.2 meV. Where the carrier leaves its orbital on the defect, the difference of the two curves is extended as a straight line. Levels have Kumagai and Oba's correction (Phys. Rev. B 89, 195205), and count from that method's own band edges. The ions beyond the cell are added, as a second vibration that a point charge displaces, to the relaxation energies, Huang–Rhys factors, light, barriers and cross-sections. Cross-sections follow Alkauskas, Yan and Van de Walle (Phys. Rev. B 90, 075202), on each method's anharmonic curves. All take HSE06's electron–phonon coupling with the bands within 26 meV of the edge, uncorrected for the cell's charge, and a point charge's Sommerfeld factor at HSE06's harmonic mean mass. That analysis is by our own code. There is no spin–orbit coupling, dispersion term, vibrational entropy or narrowing of the gap by vibrations.", "lab_check": {"result": "This kind missed most of the marks that were set before it was compared with measurements. Only its levels passed. The figures are HSE06's, mostly for Si, Ge and GaN, and no gate oxide or silicon nitride was checked.", "levels": "Passed in HSE06 and DD-r²SCAN, and missed in the other two. 55 of 57 were found, and missed by 0.13 eV on average (10% of the gap), and by up to 0.67. DD-r²SCAN's missed by 0.13, HISS's by 0.18 and r²SCAN's by 0.28. Differences within a host missed by 0.14 eV, which is 90% of their mean size, though those over 0.2 eV had the right sign in 93% of pairs. The only three in oxides (Ga₂O₃ and ZnO) were all about 0.4 eV too shallow (34 to 71% of their depth). HSE06's gaps of GaN and AlN are 8% too narrow, and the other hybrids' 5 to 16% too wide. Oxides' gaps may be further off.", "relaxation_energies": "Missed. 20 were too large by 0.17 eV on average (53% of the measured mean), as an offset and not a factor, and the other hybrids' were larger still. In GaN about 0.07 eV of that comes from how the measured ones are defined. Changes within a host were good to 28%, and those over 0.1 eV had the right sign in 96% of pairs. Ten phonon energies were 37% too low, largely as they leave out the ions beyond the cell.", "light": "Missed. All 16 energies were too low, by 0.45 eV on average (17%; DD-r²SCAN's missed by 12% and HISS's by 11%) and by up to 1.3 in ZnO, though changes over 0.2 eV within a host all had the right sign. Ten widths in GaN were within 11% on average, but their order was unreliable.", "cross_sections": "Missed badly. 30 of 44 got a value. The 16 that release under three times their relaxation energy were off by a median factor of 10, and by up to 10⁵. The other 14 were off by a median factor of about 6,000, and by up to 10¹⁰ or more, nearly all too low, as were all 7 at attractive centres.", "barriers": "Missed. The cross-sections' own had a value for only 11, which missed by 0.02 eV on average, or as much as their size. Of the 16 classical barriers on the curves, 8 were under 0.1 eV, and the rest were 0.12 to 2.3 eV. So a high barrier or a small cross-section here doesn't show that the real capture is slow."}, "known_error": "A random sample, of 69 levels of 25 defects, was repeated in HSE06 in a cell about twice as large, at one k-point. In gaps over 2 eV the levels moved by 0.3% of the gap on average, the relaxation energies by 1.5% of their mean and the barriers by 5% of theirs. In narrower gaps those were 1.3%, 7% and 27%, the last mostly in a few cases. Cross-sections typically moved under twofold, but at worst by over 10⁵ (in Ge). By the later, fuller set of those repeats, about one in nine distances between the minima, and one in seven Huang–Rhys factors, moved by 10% or more. Searching 26 crossings in all coordinates changed their barriers by about 20% of their mean, and lowered 5 by over 0.1 eV. In a small cell, VASP's HSE06 repeated 172 sums of the two relaxation energies to 0.3% of their mean in the wider gaps, and to 0.5% in the narrower. In one more it ended in another electronic state, and was 55% higher. A barrier that rests on an extended curve is rough. Searching 61 defects again, with three times the random moves, found a lower state at 7 of their 183 stable charges (4%).", "definitions": "Q is the mass-weighted distance along the straight line from the higher charge's minimum (x = 0) to the lower's (x = 1). A charge's relaxation energy is its energy at the other's structure above its own minimum. Its phonon energy is from the cell's curvature along Q about that minimum, and its Huang–Rhys factor counts the phonons in its relaxation. A barrier on the curves is the least classical energy at which the two states meet, with the carrier at its band's edge. Tunnelling or a crossing off the line can make a real activation energy far lower, and a repulsive centre's field adds to it. Marcus's is (released − λ)²/4λ, for the mean relaxation energy λ, where the two are within twofold. A capture is inverted if it releases more than the final charge's relaxation energy. Light's energies are vertical ones, between the level and that band's edge. They're given where they lie in the gap and both charges keep the carrier on the defect, and don't show that it glows. A width is at half height, for a Gaussian. It takes one vibration along the line for all those in the cell, and so is narrower than they would give wherever soft and stiff ones both take part. A cross-section is for direct capture by many phonons alone, into one final structure, and is the coefficient over √(3kT/m), with the density-of-states mass. It leaves out capture through excited or hydrogen-like states, other vibrations, Auger capture and light, so a real one can be far larger. The carrier is taken to be in its band, though many oxides trap holes by themselves. A host's atom between the sites, with an empty site beside it, has sometimes just swung aside by about 1 Å, with its bonds whole. A small v is a vacancy.", "notes_with_values_in_HSE06_unless_they_name_another_method": ["In this host HSE06 traps a hole with no defect, about 0.24 eV from its band's edge. So a defect binds one only by as much as its level is deeper than that.", "Some of these results are doubtful; see the notes after them."], "band_gap_eV": {"HSE06": 4.21, "DD-r²SCAN": 5.54, "HISS": 5.39, "r²SCAN": 3.02}, "level_above_valence_band_eV": {"HSE06": 0.94, "DD-r²SCAN": 1.68, "HISS": 1.49, "r²SCAN": 0.28}, "distance_between_the_minima_u½Å": {"HSE06": 2.44, "DD-r²SCAN": 2.61, "HISS": 2.71, "r²SCAN": 1.84}, "longest_move_of_an_atom_Å": {"HSE06": 0.26, "DD-r²SCAN": 0.21, "HISS": 0.2, "r²SCAN": 0.19}, "part_of_each_relaxation_energy_from_ions_beyond_the_cell_eV": 0.3, "states": [{"charge": 0, "net_spin_μB": 2, "structure_in_HSE06": "One Mg lies on a 4-fold site of Ga, with 4 O at 1.87 to 1.99 Å. One Mg lies on a 6-fold site of Ga, with 6 O at 2.01 to 2.13 Å. Those two atoms are 3.58 Å apart.", "relaxation_is_a_rough_one_from_an_extended_curve_in": "HSE06 and r²SCAN", "relaxation_energy_eV": {"HSE06": 1.03, "DD-r²SCAN": 1.23, "HISS": 1.34, "r²SCAN": 0.53}, "phonon_energy_meV": {"HSE06": 35, "DD-r²SCAN": 35, "HISS": 34, "r²SCAN": 25}, "Huang_Rhys_factor": {"HSE06": 24.0, "DD-r²SCAN": 31.0, "HISS": 34.0, "r²SCAN": 13.0}}, {"charge": -1, "net_spin_μB": 1, "structure_in_HSE06": "One Mg lies on a 4-fold site of Ga, with 4 O at 1.89 to 1.99 Å. One Mg lies on a 6-fold site of Ga, with 6 O at 2.01 to 2.14 Å. Those two atoms are 3.54 Å apart.", "relaxation_energy_eV": {"HSE06": 1.4, "DD-r²SCAN": 1.51, "HISS": 1.57, "r²SCAN": 0.82}, "phonon_energy_meV": {"HSE06": 40, "DD-r²SCAN": 41, "HISS": 41, "r²SCAN": 40}, "Huang_Rhys_factor": {"HSE06": 32.0, "DD-r²SCAN": 33.0, "HISS": 35.0, "r²SCAN": 17.0}}], "electron_capture": {"reaction": "Mg_Ga–Mg_Ga(0) + e⁻ → Mg_Ga–Mg_Ga(-1)", "centre": "neutral", "energy_released_eV": {"HSE06": 3.26, "DD-r²SCAN": 3.86, "HISS": 3.9, "r²SCAN": 2.74}, "barrier_rests_on_an_extended_curve_in": "HSE06, DD-r²SCAN, HISS and r²SCAN", "Marcus's_barrier_eV": {"HSE06": 0.86, "DD-r²SCAN": 1.13, "HISS": 1.03, "r²SCAN": 1.57}, "emitted_light_eV": {"HSE06": 1.86, "DD-r²SCAN": 2.35, "HISS": 2.33, "r²SCAN": 1.92}, "its_width_at_0_K_eV": {"HSE06": 0.57, "DD-r²SCAN": 0.63, "HISS": 0.63, "r²SCAN": 0.49}, "absorbed_light_that_frees_the_carrier_eV": {"DD-r²SCAN": 5.09, "HISS": 5.24}, "doubts_on_the_cross_section": "The coupling along the line is very weak, as it is where symmetry forbids it, so other vibrations, or a band just past the edge, may carry the capture.", "direct_multiphonon_cross_section_at_300_K_cm²": {"HSE06": 1.9e-24, "DD-r²SCAN": "under 1e-24", "HISS": "under 1e-24", "r²SCAN": "under 1e-24"}, "in_HSE06": {"coupling_eV_per_u½Å": 0.0039, "coupling_taken_at": "Mg_Ga–Mg_Ga(0)", "Sommerfeld_factor_at_300_K": 1.0, "coefficient_at_300_K_cm³_per_s": 4.2e-17, "cross_section_cm²": {"150 K": "under 1e-24", "450 K": 2.7e-23}, "its_activation_energy_near_300_K_eV": 0.15}}, "hole_capture": {"reaction": "Mg_Ga–Mg_Ga(-1) + h⁺ → Mg_Ga–Mg_Ga(0)", "centre": "attractive", "energy_released_eV": {"HSE06": 0.94, "DD-r²SCAN": 1.68, "HISS": 1.49, "r²SCAN": 0.28}, "barrier_rests_on_an_extended_curve_in": "HSE06, DD-r²SCAN, HISS and r²SCAN", "barrier_on_the_curves_eV": {"HSE06": 0.0, "DD-r²SCAN": 0.06, "HISS": 0.01, "r²SCAN": 0.03}, "Marcus's_barrier_eV": {"HSE06": 0.02, "DD-r²SCAN": 0.02, "HISS": 0.0, "r²SCAN": 0.06}, "emitted_light_eV": {"DD-r²SCAN": 0.45, "HISS": 0.15}, "absorbed_light_that_frees_the_carrier_eV": {"HSE06": 2.35, "DD-r²SCAN": 3.19, "HISS": 3.06, "r²SCAN": 1.1}, "doubts_on_the_cross_section": "A value over 1.1e-14 cm² passes what s-wave scattering allows at 300 K, so it only shows that the capture is very fast.", "direct_multiphonon_cross_section_at_300_K_cm²": {"HSE06": 9.4e-13, "DD-r²SCAN": 2.6e-13, "HISS": 1e-12, "r²SCAN": 2.6e-13}, "its_range_among_the_hybrids_in_decades": 0.6, "in_HSE06": {"coupling_eV_per_u½Å": 0.036, "coupling_taken_at": "Mg_Ga–Mg_Ga(0)", "Sommerfeld_factor_at_300_K": 28.0, "coefficient_at_300_K_cm³_per_s": 5.7e-06, "cross_section_cm²": {"150 K": 2.1e-12, "450 K": 5.5e-13}, "its_activation_energy_near_300_K_eV": -0.03}}, "agreement_between_methods": {"the_level_lies": {"in the gap's lower half": "HSE06, DD-r²SCAN, HISS and r²SCAN"}, "the_lower_barrier_on_the_curves_is": {"the hole's": "HSE06, DD-r²SCAN, HISS and r²SCAN"}, "the_electron's_capture_is": {"inverted": "HSE06, DD-r²SCAN, HISS and r²SCAN"}, "the_hole's_capture_is": {"not inverted": "HSE06 and r²SCAN", "inverted": "DD-r²SCAN and HISS"}, "range_of_λ_among_the_hybrids_as_percent_of_its_mean": 18}, "atoms_in_HSE06": {"orbital_that_takes_the_carrier": "By Löwdin's projections at x = 0.5 and one k-point, which can make like atoms differ, it has 59% on O4 (mostly p) and 20% on O10 (mostly p), and 3% on the half of the atoms that is furthest from the defect.", "bonds_and_near_distances_that_change_most_Å_from_0_to_-1": ["O4–O10 2.38 → 2.82", "Ga1–O4 2.053 → 1.885", "Ga2–O4 1.900 → 1.799", "O4–Mg1 1.991 → 1.898", "Ga1–O11 1.963 → 2.043", "O10–Ga3 2.017 → 1.941", "O12–Ga1 2.083 → 2.127"], "columns": "atom | place at x = 0, in Å from the defect's middle | move to x = 1, in Å | moments at x = 0 and 1, in μB | Bader charges likewise", "nearest_atoms": ["Mg1 | 1.58 -0.77 0.33 | -0.07 -0.07 -0.01 | 0.02 0.01 | 1.74 1.74", "Mg2 | -1.58 0.77 -0.33 | 0.00 -0.01 0.00 | 0.01 0.01 | 1.75 1.75", "O1 | 1.85 -0.76 2.18 | 0.02 0.01 0.00 | 0.01 0.01 | -1.44 -1.43", "O2 | 2.85 -0.77 -1.08 | -0.03 0.01 0.01 | 0.00 0.00 | -1.43 -1.42", "O3 | 0.48 0.82 -0.07 | -0.01 0.00 0.02 | 0.75 0.76 | -0.93 -0.92", "O4 | 0.46 -2.34 -0.15 | -0.07 0.00 0.16 | 0.66 0.00 | -0.95 -1.43", "O5 | -1.86 2.34 0.89 | -0.01 0.00 0.00 | 0.01 0.01 | -1.40 -1.40", "O6 | -1.78 -0.83 0.87 | -0.09 0.02 0.01 | 0.03 0.01 | -1.39 -1.40", "O7 | -3.48 0.76 -1.05 | 0.00 0.01 0.00 | 0.00 0.00 | -1.40 -1.40", "O8 | -1.37 2.35 -1.73 | 0.00 0.00 0.00 | 0.00 0.00 | -1.39 -1.39", "O9 | -1.39 -0.83 -1.73 | 0.03 0.01 -0.01 | 0.00 0.00 | -1.39 -1.39", "Ga1 | -1.59 -2.27 -0.32 | 0.12 0.00 0.05 | 0.01 0.00 | 2.05 2.04", "Ga2 | 1.47 -3.88 0.31 | -0.09 0.07 0.00 | 0.01 0.00 | 1.97 1.96", "O10 | 0.95 -2.29 -2.48 | 0.06 0.01 -0.25 | 0.23 0.00 | -1.20 -1.34", "Ga3 | 2.97 -2.26 -2.38 | -0.05 0.00 -0.01 | 0.00 0.00 | 2.05 2.05", "O11 | -3.44 -2.30 -0.98 | 0.05 0.00 -0.01 | 0.00 0.00 | -1.35 -1.35", "O12 | -1.37 -3.82 -1.70 | 0.02 -0.02 -0.01 | 0.00 0.00 | -1.34 -1.35"]}, "curves_in_HSE06": {"columns": "x | Q in u½Å | the cell's energy in eV above its own minimum, of Mg_Ga–Mg_Ga(0) | of Mg_Ga–Mg_Ga(-1). Brackets mark a point that the curve leaves out, as one charge's electrons are changing their state there or before it, and a dash one that wasn't obtained.", "points": ["-1.49 | -3.65 | 2.641 | –", "-1.15 | -2.80 | 1.435 | –", "-0.79 | -1.92 | 0.625 | –", "-0.41 | -1.00 | 0.159 | (1.650)", "0.00 | 0.00 | 0.000 | 1.108", "0.25 | 0.61 | 0.053 | 0.631", "0.50 | 1.22 | 0.203 | 0.279", "0.75 | 1.83 | 0.422 | 0.070", "1.00 | 2.44 | (0.641) | 0.000", "1.35 | 3.31 | (0.861) | 0.140", "1.73 | 4.23 | – | 0.603", "2.11 | 5.16 | – | 1.406", "2.50 | 6.11 | – | 2.609"]}, "host_crystal": {"primitive_cell_Å": ["0.0000 3.0398 0.0000", "-1.3888 0.0000 5.6410", "6.1283 -1.5199 0.0022"], "supercell_matrix": [[-2, -2, -1], [-4, 1, 0], [1, -1, -2]], "nearest_image_Å": 12.6, "means_over_directions_in_r²SCAN": {"optical_permittivity": 3.78, "static_permittivity": 11.0, "mean_longitudinal_optical_phonon_meV": 80}, "masses_of_one_band_and_valley_in_HSE06": {"electron": {"density_of_states": 0.27, "harmonic_mean": 0.27}, "hole": {"density_of_states": 3.7, "harmonic_mean": 3.6}}}, "notes_on_the_results": {"notes_with_values_in_HSE06_unless_they_name_another_method": ["This Mg_Ga–Mg_Ga(-1) lies 0.06 eV above the lowest that was found at that charge, which lies on site 2 of Ga's 2 kinds (6 O at a mean 2.00 Å in the crystal) and site 2 of Ga's 2 kinds (6 O at a mean 2.00 Å in the crystal). The level between the two charges' lowest states, which needs a change of site, is at 0.88 eV from the valence band's edge.", "In the search for starts this pair at -1 lay above its separated parts at every Fermi level, so there it isn't bound, and would last only while they can't move."]}, "run_times": ["HSE06 relaxation and search for lower electronic states in our DFT code, 4 runs (170 atoms): 28 to 64 s each on one H100.", "HSE06 in our DFT code: both charges' relaxations, the points of both curves, and the searches for lower electronic states (170 atoms): 239 s on one H100.", "HSE06 relaxation of the perfect supercell, and band edges in the primitive cell, in our DFT code (170 atoms): 19 s on one H200.", "HSE06 electron–phonon couplings with the band edges in our DFT code (170 atoms): 194 s on one H100.", "DD-r²SCAN in our DFT code: both charges' relaxations, the points of both curves, and the searches for lower electronic states (170 atoms): 289 s on one H100.", "DD-r²SCAN relaxation of the perfect supercell, and band edges in the primitive cell, in our DFT code (170 atoms): 17 s on one H200.", "HISS in our DFT code: both charges' relaxations, the points of both curves, and the searches for lower electronic states (170 atoms): 300 s on one H100.", "HISS relaxation of the perfect supercell, and band edges in the primitive cell, in our DFT code (170 atoms): 51 s on one H200.", "r²SCAN in our DFT code: both charges' relaxations, the points of both curves, and the searches for lower electronic states (170 atoms): 1,698 s on 32 vCPUs (Intel Xeon Platinum 8488C).", "r²SCAN relaxation of the perfect supercell, and band edges in the primitive cell, in our DFT code (170 atoms): 20 s on 32 vCPUs (AMD EPYC)."]}